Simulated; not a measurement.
{"formula": "WRuP", "space_group": "Pnma", "property": "plasma frequency and Fermi velocity", "method": {"name": "r²SCAN", "program": "The DFT code and BoltzTraP2 26.3.1", "known_error": "In our tests on 28 metals, its plasma frequencies missed the measured ones by 13% in the median and were mostly too high, most of all in the magnets Fe and FeSn, at 1.7 and 2.6 times the measured."}, "notes": ["BoltzTraP2 interpolated the bands from 4030 irreducible k-points. The sums over the Fermi surface are at 300 K, without spin–orbit coupling. The plasma frequency is Drude's, unscreened. All electrons are taken to have one mean free path λ, which isn't calculated. Correlations that make electrons heavier are left out."], "values": {"plasma_frequency_eV": 3.25, "rms_fermi_velocity_1e5_m_per_s": 2.81, "resistivity_times_mean_free_path_1e-16_ohm_m2": 14.0, "lowest_plasma_frequency_eV": 2.88, "highest_plasma_frequency_eV": 3.63, "resistivity_times_mean_free_path_along_best_axis_1e-16_ohm_m2": 11.2, "resistivity_times_mean_free_path_along_worst_axis_1e-16_ohm_m2": 17.1}, "structure": {"cell": {"a": 5.935, "b": 3.894, "c": 6.974}, "sites": [["W", "4c", 0.0257, 0.25, 0.1701], ["Ru", "4c", 0.139, 0.25, 0.5716], ["P", "4c", 0.2526, 0.25, 0.883]], "relaxed_in": "r²SCAN", "starting_structure": "a calculated one from the Alexandria database"}, "ground_state": {"method": "r²SCAN", "program": "dft", "energy_above_hull_meV_per_atom": 58, "magnetic_order": "none"}, "notes_on_the_results": {"notes": ["The plasma frequency is 3.63 eV along b, 3.20 along c and 2.88 along a, with a root mean square of 3.25. On their own k-mesh, these sums have 0.69 states per eV and atom at the Fermi level.", "The resistivity times λ is 11.2 × 10⁻¹⁶ Ω m² along b, 15.0 along c and 17.1 along a, with a harmonic mean of 14.0."]}, "run_times": {"this_property": ["r²SCAN single point with band energies, 11 runs (12 atoms, 280 k-points): from 9 s (bands at 90 k-points) to 32 s (bands at 1,344 k-points) on 16 vCPUs (AMD EPYC), summing to 3.8 min.", "BoltzTraP2, band interpolation and Boltzmann transport, 4 runs (12 atoms): from 4 s (5 bands, 90 irreducible k-points) to 20 s (6 bands, 1,491 irreducible k-points) on 4 vCPUs (AMD EPYC), summing to 33 s.", "BoltzTraP2, band interpolation and Boltzmann transport (12 atoms, 6 bands, 4,030 irreducible k-points): 59 s on 32 vCPUs (AMD EPYC).", "Together these used 95 vCPU-minutes."]}}